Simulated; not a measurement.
{"material": "amorphous Zn₇₀Zr₃₀ oxide", "family": "amorphous oxide semiconductors", "design": {"base": "Zn", "second": "Zr", "second_percent": 30, "third": null, "third_percent": 0, "fourth": null, "fourth_percent": 0}, "nominal_atomic_percent": {"O": 56.52, "Zn": 30.43, "Zr": 13.04}, "method": "One cell of this glass, which learned potentials quenched from the melt and DFT then relaxed. One cell's values scatter about the glass's. Springs kept the hot anions from pairing. So fast a quench leaves more disorder than a real glass has, and the composition may really crystallise or unmix. VASP then calculated the cells in r²SCAN+rVV10 at one k-point, without spin. A cell counts as relaxed if no force is over 0.15 eV/Å. A learned potential proposes how the ions follow a strain or a field, and directions in which it slides are pinned. That can leave one cell's modulus a fifth too high. The moduli are Voigt's averages, an upper bound. Neighbours are counted within 1.32 times the cation's usual distance to its three nearest anions, and their means are over the cations. The mean bond length averages each kind of bond's median. The formation energy is from the elements' crystals and molecules, whose runs had their own cutoff and k-meshes, with no correction. The electrons' responses are plain r²SCAN's. ε∞ is from our DFT code, by perturbation theory on a 3×3×3 mesh, with the cells as VASP had relaxed them. The ions' part of κ is VASP's, with Born charges from a finite field at one k-point. The spectrum is VASP's, of independent electrons on a 3×3×3 mesh, with the empty bands raised by HSE06's shift. Tauc's line is fitted where α is 30,000 to 200,000 per cm, and no gap is given where it ends well below the cells' lowest transitions. The index is at 633 nm, from our DFT code's ε∞, with that spectrum's dispersion.", "check_against_measurements": {"summary": "Against measurements on dense films and bulk glasses of oxides and oxynitrides, this method's mean error, and its root-mean-square error in a change, were: density 1% low and 5% (45 cases); Young's modulus 18% low and 21% (29 cases); index 1% high and 3% (34 cases); dielectric constant κ 3% low and 37% (76 cases); Tauc gap 13% low and 23% (31 cases, and 1 with no value). Over amorphous materials of all sorts, they were 1% high and 2% for 50 bond lengths, and 1% high and 13% for 53 coordination numbers. No formation energy or thermal conductivity was compared. Those cases had ε∞ from VASP's finite field at one k-point, so the index and κ with our DFT code's ε∞ haven't been compared with measurements.", "properties": {"density": {"bar": "met", "least_change_taken_as_resolved": "12%"}, "Young's modulus": {"bar": "missed, with an error in a change of 21% (23% among films), against a bar of 11% and 64% for predicting no change", "least_change_taken_as_resolved": "26%"}, "refractive index": {"bar": "missed, with an error in a change of 4.1% among films, against a bar of 3.5% and 19% for predicting no change", "least_change_taken_as_resolved": "7%"}, "dielectric constant κ": {"bar": "missed, with an error in a change of 37% (45% among films), against a bar of 15% and 90% for predicting no change", "least_change_taken_as_resolved": "57%"}, "mean bond length": {"bar": "missed, with an error in a change of 2.7% among films, against a bar of 2% and 22% for predicting no change", "least_change_taken_as_resolved": "4%"}, "mean coordination number": {"bar": "missed, with an error in a change of 13% (15% among films), against a bar of 10% and 69% for predicting no change", "least_change_taken_as_resolved": "17%"}}}, "known_limit": "In the comparison with measurements, five of nine films with much La or Zr had a calculated κ of 1.6 to 1.8 times the measured one, though two of LaLuO₃ had a third too little. So a rise in κ that comes from adding either may not be real.", "atoms_in_the_cell": {"O": 56, "Zn": 30, "Zr": 13}, "density_g_per_cm3": 5.493, "youngs_modulus_gpa": 92.349, "mean_coordination": 4.698, "mean_bond_length_angstrom": 2.035, "formation_energy_ev_per_atom": -2.343, "static_dielectric_constant": 19.411, "refractive_index": 2.099, "bulk_modulus_gpa": 106.874, "shear_modulus_gpa": 34.053, "electronic_dielectric_constant": 4.249, "hse06_gap_between_levels_at_gamma_ev": 3.492, "failures": [], "structure_from_the_learned_potential": {"cubic_cell_side_angstrom": 10.742, "positions_angstrom": {"O": [[9.713, 9.481, 2.78], [9.75, 1.815, 9.444], [2.133, 6.574, 6.772], [4.398, 8.404, 3.987], [4.9, 1.567, 0.651], [4.124, 6.718, 1.66], [7.117, 0.4, 3.21], [1.19, 3.718, 5.118], [3.279, 9.069, 7.01], [3.746, 0.62, 3.167], [2.165, 6.66, 4.124], [4.406, 2.695, 5.55], [8.939, 5.07, 1.67], [3.512, 4.141, 3.329], [6.203, 4.978, 0.208], [10.707, 5.162, 7.269], [1.408, 2.631, 8.876], [0.794, 1.48, 3.534], [6.879, 3.276, 5.267], [9.288, 1.67, 1.662], [4.465, 2.016, 8.317], [6.665, 0.642, 6.619], [9.481, 0.379, 5.565], [10.144, 6.405, 4.217], [1.759, 7.979, 9.543], [0.011, 10.006, 0.078], [1.867, 1.142, 6.102], [8.722, 4.764, 9.359], [6.822, 8.04, 1.547], [9.954, 7.76, 8.082], [8.329, 9.911, 8.071], [6.116, 4.347, 7.829], [7.469, 7.533, 9.459], [8.099, 5.945, 6.392], [1.538, 9.551, 2.545], [9.342, 3.197, 4.155], [9.451, 2.758, 6.96], [0.58, 8.799, 5.355], [3.478, 9.394, 0.606], [7.115, 1.973, 9.238], [9.47, 7.416, 0.382], [1.012, 4.123, 1.912], [7.932, 10.134, 0.162], [6.65, 5.973, 3.815], [8.076, 8.797, 5.354], [5.424, 9.818, 9.207], [1.464, 1.425, 0.699], [1.076, 7.008, 1.739], [0.704, 5.037, 9.936], [6.053, 3.098, 2.729], [4.627, 5.699, 5.662], [4.459, 7.036, 9.063], [5.663, 7.888, 6.648], [0.213, 10.363, 7.828], [2.676, 0.118, 9.155], [3.404, 4.432, 0.543]], "Zn": [[5.447, 1.146, 2.525], [8.325, 1.305, 10.725], [7.877, 9.623, 2.112], [1.597, 8.562, 0.621], [5.562, 7.346, 2.795], [4.528, 5.963, 10.597], [1.904, 3.058, 3.318], [6.428, 9.489, 7.502], [5.507, 6.137, 7.658], [6.332, 8.79, 10.552], [5.454, 0.973, 9.629], [1.817, 3.493, 0.009], [7.702, 6.307, 0.49], [7.737, 2.328, 3.449], [8.469, 6.346, 8.196], [0.97, 6.607, 8.459], [7.544, 10.664, 5.018], [8.516, 5.738, 3.397], [9.911, 3.463, 2.18], [8.448, 1.145, 7.855], [6.975, 3.938, 9.522], [2.744, 1.771, 7.744], [3.521, 9.466, 2.651], [10.516, 5.835, 0.688], [1.684, 9.968, 6.552], [7.011, 7.171, 5.409], [3.295, 1.294, 4.82], [5.106, 3.532, 1.047], [8.45, 4.174, 5.95], [3.232, 0.592, 0.512]], "Zr": [[9.63, 9.187, 6.572], [0.744, 0.67, 9.473], [5.281, 4.255, 4.37], [5.827, 2.512, 6.988], [0.332, 8.11, 3.434], [0.142, 0.332, 1.996], [2.594, 5.652, 2.225], [0.877, 5.621, 5.519], [10.631, 1.997, 5.345], [9.2, 8.805, 9.811], [3.692, 7.48, 5.665], [10.324, 3.777, 8.691], [3.501, 8.862, 9.06]]}}, "structure_relaxed_by_dft": {"cubic_cell_side_angstrom": 10.692, "positions_angstrom": {"O": [[9.658, 9.395, 2.762], [9.704, 1.82, 9.445], [2.091, 6.502, 6.763], [4.359, 8.396, 3.967], [4.899, 1.567, 0.694], [4.057, 6.71, 1.609], [7.064, 0.352, 3.197], [1.257, 3.649, 4.993], [3.245, 9.041, 6.973], [3.671, 0.693, 3.197], [2.167, 6.608, 4.094], [4.381, 2.716, 5.634], [8.931, 5.019, 1.643], [3.57, 4.064, 3.27], [6.188, 4.983, 0.298], [10.513, 5.0, 7.07], [1.387, 2.645, 8.842], [0.752, 1.433, 3.499], [6.846, 3.322, 5.374], [9.193, 1.683, 1.692], [4.424, 2.134, 8.387], [6.627, 0.655, 6.623], [9.468, 0.336, 5.503], [10.092, 6.335, 4.2], [1.719, 8.033, 9.504], [10.661, 9.974, 0.063], [1.822, 1.153, 6.117], [8.704, 4.774, 9.365], [6.749, 7.997, 1.546], [9.923, 7.672, 8.029], [8.277, 9.818, 8.014], [6.074, 4.386, 7.905], [7.41, 7.523, 9.422], [7.97, 5.936, 6.377], [1.524, 9.48, 2.507], [9.293, 3.215, 4.137], [9.382, 2.658, 6.944], [0.59, 8.729, 5.323], [3.515, 9.383, 0.603], [7.084, 1.991, 9.177], [9.394, 7.413, 0.411], [1.087, 4.035, 1.826], [7.885, 10.085, 0.167], [6.606, 5.929, 3.772], [8.035, 8.753, 5.264], [5.391, 9.811, 9.164], [1.441, 1.377, 0.704], [1.057, 6.914, 1.718], [0.721, 5.085, 9.78], [6.105, 3.058, 2.766], [4.608, 5.695, 5.635], [4.423, 7.037, 9.008], [5.608, 7.89, 6.591], [0.166, 10.277, 7.812], [2.675, 0.169, 9.091], [3.426, 4.405, 0.501]], "Zn": [[5.407, 1.148, 2.569], [8.258, 1.294, 10.677], [7.825, 9.528, 2.12], [1.65, 8.492, 0.657], [5.488, 7.288, 2.779], [4.523, 5.923, 10.505], [2.007, 2.891, 3.195], [6.372, 9.458, 7.465], [5.512, 6.154, 7.6], [6.277, 8.773, 10.514], [5.428, 0.997, 9.61], [1.86, 3.511, 10.603], [7.66, 6.308, 0.539], [7.828, 2.239, 3.235], [8.375, 6.328, 8.169], [0.991, 6.605, 8.421], [7.497, 10.646, 5.018], [8.472, 5.628, 3.383], [9.962, 3.463, 2.173], [8.413, 1.097, 7.812], [6.961, 3.947, 9.569], [2.758, 1.832, 7.704], [3.507, 9.479, 2.64], [10.452, 5.823, 0.606], [1.64, 9.928, 6.534], [6.943, 7.16, 5.339], [3.31, 1.321, 4.895], [5.095, 3.53, 1.124], [8.492, 4.19, 5.918], [3.222, 0.632, 0.464]], "Zr": [[9.574, 9.089, 6.501], [0.731, 0.665, 9.426], [5.308, 4.219, 4.395], [5.843, 2.553, 7.062], [0.324, 8.024, 3.407], [0.106, 0.288, 1.978], [2.593, 5.584, 2.215], [0.895, 5.522, 5.463], [10.598, 1.989, 5.32], [9.168, 8.777, 9.743], [3.648, 7.46, 5.637], [10.241, 3.748, 8.633], [3.49, 8.852, 9.02]]}}, "run_times": ["r²SCAN response to a field in our DFT code, 4 runs (99 to 101 atoms): 26 to 28 s each on one H100."]}